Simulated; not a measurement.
{"formula": "AlPO4", "space_group": "P2/c", "property": "electronic permittivity and Born charges", "method": {"name": "HSE06 perturbation theory, with the ions held, on the structure from r²SCAN", "program": "dft", "known_error": "In our tests of HSE06 on 19 crystals without moments, the electronic permittivity was typically 2% from the measured one, and at worst 35% too low."}, "notes": ["The indices and the reflectance, at normal incidence, hold well below the gap and above the vibrations, and the polarisability is by Clausius and Mossotti's relation. A single permittivity is a mean over directions, and the single index and the reflectance follow from the mean electronic permittivity. The principal indices are listed lowest first, and the birefringence is their spread.", "Tensors have x along a and y in the plane of a and b, and a Born tensor is that of the atom at its site's listed position, with a row for each direction of the field. An element's sites are numbered in the structure's order.", "The structure's stability wasn't tested in HSE06.", "The remaining notes are on the crystal's structure and ground state.", "The gap in r²SCAN is typically 20 to 30% too narrow, by our tests."], "values": {"electronic_permittivity": 2.29, "refractive_index": 1.51, "principal_refractive_indices": [1.506, 1.512, 1.517], "birefringence": 0.012, "reflectance_below_the_gap": 0.042, "electronic_polarisability_Å3_per_formula_unit": 5.53, "electronic_permittivity_tensor": [[2.3, 0, 0], [0, 2.27, 0], [0, 0, 2.29]], "born_charges_e": [{"site": "Al1", "mean": 2.92, "tensor": [[2.98, 0, 0.21], [0, 2.51, 0], [-0.27, 0, 3.26]]}, {"site": "Al2", "mean": 2.9, "tensor": [[2.94, 0.36, -0.13], [0.04, 2.99, 0.08], [0.13, -0.09, 2.75]]}, {"site": "P1", "mean": 3.52, "tensor": [[3.62, 0, 0.19], [0, 3.06, 0], [-0.26, 0, 3.88]]}, {"site": "P2", "mean": 3.57, "tensor": [[3.67, 0.32, -0.09], [-0.01, 3.58, 0.11], [0.11, -0.08, 3.45]]}, {"site": "O1", "mean": -1.63, "tensor": [[-1.74, -0.31, -0.78], [-0.21, -1.17, -0.29], [-0.74, -0.33, -1.98]]}, {"site": "O2", "mean": -1.62, "tensor": [[-1.55, -0.43, 0.59], [-0.35, -1.27, 0.38], [0.63, 0.51, -2.04]]}, {"site": "O3", "mean": -1.59, "tensor": [[-1.52, 0.62, 0.08], [0.58, -2.26, 0], [0.02, 0.01, -1.0]]}, {"site": "O4", "mean": -1.63, "tensor": [[-1.83, 0.71, 0.19], [0.7, -2.02, -0.13], [0.15, -0.11, -1.03]]}, {"site": "O5", "mean": -1.6, "tensor": [[-1.73, -0.56, 0.56], [-0.48, -1.34, 0.34], [0.6, 0.48, -1.73]]}, {"site": "O6", "mean": -1.62, "tensor": [[-1.54, -0.35, -0.63], [-0.28, -1.3, -0.46], [-0.63, -0.52, -2.01]]}]}, "measured": ["Measured on AlPO4 (P3221): electronic permittivity 2.35 (along c, optical value quoted from Weber's handbook).", "Measured on AlPO4 (berlinite, P3121): refractive index 1.524 (at 589 nm).", "Measured on AlPO4 (berlinite): refractive index 1.529 (at 589 nm, single tabulated index).", "Measured on AlPO4 (berlinite, P3121): refractive index 1.524 (mean of ordinary and extraordinary indices, wavelength not clearly stated)."], "structure": {"cell": {"a": 10.88, "b": 4.872, "c": 8.74, "beta": 90.26}, "sites": [["Al", "2e", 0, 0.0372, 0.25], ["Al", "4g", 0.3342, 0.2446, 0.9844], ["P", "2f", 0.5, 0.4623, 0.25], ["P", "4g", 0.1668, 0.2605, 0.5154], ["O", "4g", 0.0689, 0.2374, 0.3904], ["O", "4g", 0.1145, 0.1649, 0.6683], ["O", "4g", 0.205, 0.4395, 0.0307], ["O", "4g", 0.2809, 0.0916, 0.4731], ["O", "4g", 0.3977, 0.3546, 0.8127], ["O", "4g", 0.4473, 0.2777, 0.1247]], "relaxed_in": "r²SCAN", "starting_structure": "a measured one from the Crystallography Open Database"}, "ground_state": {"method": "r²SCAN", "program": "dft", "energy_above_hull_meV_per_atom": 0, "magnetic_order": "none"}, "run_times": {"this_property": ["HSE06 single point (36 atoms, 8 k-points): 20 s on 16 vCPUs (AMD EPYC).", "HSE06 DFPT permittivity and Born charges with their ground state (36 atoms, 8 k-points, further k-points of its own for the field's response): 97 s on 16 vCPUs (AMD EPYC).", "Together these used 31 vCPU-minutes."]}}